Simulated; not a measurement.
{"formula": "KSbF6", "space_group": "Ia-3", "property": "point defect", "of": {"defect": "K vacancy"}, "method": {"name": "r²SCAN supercell at one k-point, searched from several starting structures in PBEsol, corrected for its size, and set against HSE06's band edges", "program": "VASP 6.6.1, with our DFT code for the band edges and the permittivity, and pydefect 0.10.1 for the correction"}, "notes": ["The remaining notes are on the crystal's structure and ground state.", "The gap of a halide in r²SCAN is typically 25 to 35% too narrow, by our tests."], "caution": "Some of these results are doubtful; see the notes after them.", "values": {"stable_charges": null, "transition_levels": null, "formation_energy_with_fermi_level_at_valence_band_top_eV": null, "formation_energy_with_fermi_level_in_mid_gap_eV": null}, "structure": {"cell": {"a": 10.147}, "sites": [["K", "8a", 0, 0, 0], ["Sb", "8b", 0.25, 0.25, 0.25], ["F", "48e", 0.109, 0.1426, 0.3088]], "relaxed_in": "r²SCAN", "starting_structure": "a calculated one from the Materials Project"}, "ground_state": {"method": "r²SCAN", "program": "our DFT code", "energy_above_hull_meV_per_atom": 0, "magnetic_order": "none"}, "notes_on_the_results": {"notes": ["By its imaginary polar vibration the perfect crystal would distort at 0 K, and these numbers are for the undistorted form.", "Charges from +1 to −1 were calculated, in a supercell of 64 atoms whose images lie 10.1 Å apart. There, at one mean-value k-point, away from Γ, VASP relaxed six defect structures with PBEsol, and then, with r²SCAN, the best at each charge that the defect held. A relaxation stops, often at its first step in the second functional, once it is predicted to gain under 4 meV more in the first or 8 meV in the second, and that gain is counted. One that runs out of steps may have up to 50 meV left. The size correction (after Kumagai and Oba) uses a static permittivity taken as 12.0. In our DFT code's perturbation theory with r²SCAN a polar vibration is imaginary, at 29i cm⁻¹, so the crystal has no static permittivity of its own, and that vibration is taken as real and very soft.", "The band edges are HSE06's, by our DFT code, 7.8 eV apart. Aligned by the mean electrostatic potential, HSE06's valence-band top lies 1.16 eV below r²SCAN's, and its conduction-band bottom 0.44 eV above r²SCAN's, whose gap is 6.19 eV with the supercell's settings. These values leave out spin–orbit coupling, which hardly changes the ground state's gap. Unless it is said below, a deep level stays put while those edges move, so its depth changes by that edge's shift.", "The defect's levels aren't settled, since at a charge of +1 the whole cell rearranged. Started from the same rearrangement, the perfect supercell gains nothing that matters in PBEsol, so the rearrangement is the defect's own, and reaches too far for this cell.", "The study goes on without counting those runs of the defect, so none of the numbers below is settled. That leaves no calculated state at a charge of +1, though one there may be stable. It may lie far lower, so any formation energy below may be far too high, and any charge beyond those that were calculated is a guess. As the Fermi level rises through the gap, the defect's charge goes from 0 to −1. (0/−1) lies 2.49 eV above the valence-band top and 5.29 eV below the conduction-band bottom: its hole traps itself on a single F (one with 1 Sb neighbour). That comes from the closed shell's own orbital, counted from the band edge, which avoids the self-interaction that spreads such a carrier. This level moves with that edge, so HSE06's shift is no part of its depth.", "At a charge of −1, its 6 nearest F (at first 2.66 Å away) move by under 0.05 Å on average. At a charge of 0 the defect has the trapped hole. 94% of its orbital is on one F. The F's bond to Sb, of 1.87 Å, lengthens by 0.29 Å. Farther out, two K at 3.61 to 6.23 Å move most, by 0.39 to 0.44 Å outwards.", "Formation energy, not settled: −0.46 eV with the Fermi level in mid-gap (0.93 eV at the valence-band top and −4.36 eV at the conduction-band bottom), under the conditions of growth that favour the defect most, with a chemical potential, counted from the element at 0 K, of −6.72 eV for K, in equilibrium with F₂ gas at 1000 K and 1 bar and solid SbF₅ (structure by analogy). Under the conditions that favour it least, it costs 3.58 eV more. Where the energy is below zero, the defect would form until it had moved the Fermi level.", "At a charge of 0 the defect can capture an electron from the conduction-band bottom, which frees 5.29 eV. Its luminescence isn't settled, since its levels aren't, so these numbers are only for information. The atoms then move, by 7.9 amu^½ Å in mass-weighted distance, and give 2.37 eV to phonons, so the emission peaks at 2.92 eV. Of that relaxation, 0.74 eV is the correction for the cell's size, mostly for the ions' polarisation beyond it. The motion and its forces are only those within the cell. By the forces that set off that motion, the phonons' mean energy is 43 meV, and so the Huang–Rhys factor is 56. That makes the band 0.75 eV wide at half its height in the cold, and 0.91 eV at 300 K. The two states' parabolas cross 0.90 eV up, which is the classical barrier to capture without light. Any error in HSE06's gap passes into these energies.", "At a charge of +1 at least one starting structure didn't settle, or rearranged the whole cell, and is left out.", "These further numbers aren't settled. A state at a charge of +1 isn't counted, since the whole cell rearranged. If it is counted, then by r²SCAN's own states, at +1, 0 and −1, without the trapped one, (+1/−1) lies 1.04 eV above the valence-band top.", "Another form of this crystal is 2 meV per atom lower, so this one may be unstable to a distortion that this supercell can't hold."], "on_the_method": {"known_error": "This sort of defect wasn't checked systematically, but donors' levels deeper than 0.1 eV were 0.4 eV from measured ones on average, and anion vacancies' 0.6 eV; formation energies were 0.5 eV off for Schottky and Frenkel pairs, nearly all in halides, and a like calculation of neutral oxygen vacancies was 0.8 eV off."}}, "run_times": {"this_property": ["Our DFT code, HSE06 single point with band energies (32 atoms, 3×3×3 k-mesh, bands at 1 k-point): 63 s on 16 vCPUs (AMD EPYC).", "Our DFT code, r²SCAN single point with band energies (32 atoms, 32 k-points, bands at 4 k-points): 30 s on 4 vCPUs (Intel Xeon).", "Our DFT code, r²SCAN DFPT Γ-point phonons, permittivity and Born charges with their ground state (32 atoms, 3×3×3 k-mesh, further k-points of its own for the field's response): 54 s on 16 vCPUs (AMD EPYC).", "pydefect, finite-size charge corrections, 10 runs: 2 to 3 s each on 4 vCPUs (AMD EPYC), summing to 23 s.", "Its runs, timed or not, include those on the perfect crystal, and any on an element, but not those behind its hull of competing phases."]}}